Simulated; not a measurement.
{"formula": "NaLuAs2O7", "space_group": "C2", "property": "orbital make-up of the electronic states", "method": {"name": "r²SCAN, with Löwdin's projections of the states", "program": "our DFT code", "known_error": "In our tests on 61 crystals, our DFT code and VASP agreed within 0.05 eV on a centre and 1 point on a share nine times in ten, but another choice of orbitals often changes a share by 10 to 60% of itself, and typically moves a centre by 0.1 eV, or by 0.3 for an early metal's d and 0.7 for a metal's p."}, "notes": ["Our DFT code projects the states on free atoms' orbitals, made orthogonal by Löwdin's method, and our own script averages over energy, so counts and shares are approximate.", "A shell's centre is the mean energy of the middle 80% of its filled states, over all its element's atoms, and its marks are the means around their 10% and 90% points. Its count includes its share of the bonds, so a formally empty shell has one too.", "What a shell has below the lowest energy that is counted, as in the 2s bands of N, O and F, is left out, so its count can be short.", "Energies are from the valence-band top, and states are counted down to −12 eV, or −17 for As 4s. A shell may have gaps between its marks, so its centre is a mean and needn't be a level. Weight in a distant band can pull a mark far out, and the centre too.", "The shares of the highest filled and the lowest empty state are means over any states that are degenerate with them. Those within 0.3 eV can differ, since a flatter band nearby can outweigh that state.", "The d shell of Lu is wide enough to take in part of the neighbours' states, so its weight in the filled states can be too high.", "r²SCAN puts Lu's filled 4f levels too high, so their centre is too shallow, and their share of the highest filled states can be too high.", "These states are calculated without spin–orbit coupling, which would split Lu 4f.", "The remaining notes are on the crystal's structure and ground state.", "The gap in r²SCAN is typically 20 to 30% too narrow, by our tests."], "caution": "Some of these results are doubtful; see the notes after them.", "values": {"filled_shells": {"Lu 5d": {"electrons_per_atom": 1.2, "centre_eV": -2.73, "lower_mark_eV": -5.8, "upper_mark_eV": -0.9}, "Lu 4f": {"electrons_per_atom": 14.0, "centre_eV": -1.15, "lower_mark_eV": -1.6, "upper_mark_eV": -0.6}, "As 4s": {"electrons_per_atom": 0.5, "centre_eV": -8.25, "lower_mark_eV": -9.4, "upper_mark_eV": -6.5}, "As 4p": {"electrons_per_atom": 1.2, "centre_eV": -4.44, "lower_mark_eV": -6.6, "upper_mark_eV": -2.3}, "O 2p": {"electrons_per_atom": 5.0, "centre_eV": -2.04, "lower_mark_eV": -5.5, "upper_mark_eV": -0.3}}, "shares_within_0.3_eV_of_the_valence_band_top_percent": {"O 2p": 85, "Lu 4f": 13, "Lu 5d": 1, "the rest": 1}, "shares_within_0.3_eV_of_the_conduction_band_bottom_percent": {"As 4s": 23, "O 2p": 19, "As 4p": 1, "the rest": 56}, "shares_of_the_highest_filled_state_percent": {"O 2p": 91, "Lu 4f": 8, "the rest": 1}, "shares_of_the_lowest_empty_state_percent": {"As 4s": 22, "O 2p": 17, "As 4p": 1, "the rest": 61}}, "structure": {"cell": {"a": 7.07, "b": 9.025, "c": 4.923, "beta": 102.11}, "sites": [["Na", "2a", 0, 0, 0], ["Lu", "2a", 0, 0.6154, 0], ["As", "4c", 0.213, 0.2869, 0.4144], ["O", "2b", 0, 0.2188, 0.5], ["O", "4c", 0.1268, 0.7981, 0.2852], ["O", "4c", 0.1761, 0.4493, 0.2528], ["O", "4c", 0.2444, 0.6507, 0.7949]], "relaxed_in": "r²SCAN", "starting_structure": "a calculated one from the Open Quantum Materials Database"}, "ground_state": {"method": "r²SCAN", "program": "our DFT code", "energy_above_hull_meV_per_atom": 5, "magnetic_order": "none"}, "notes_on_the_results": {"notes": ["The rest of the states lies in shells that aren't named, such as most elements' outer s, or in no orbital, as between the atoms. At the conduction-band bottom it is so large that the named shells are a poor description. Most metals' empty p shells aren't projected on, so their neighbours' counts and shares take in part of that weight."]}, "run_times": {"this_property": ["Our DFT code, r²SCAN single point with density of states (11 atoms, 5×5×5 k-mesh, 1,200-point k-mesh for the density of states): 68 s on 16 vCPUs (Intel Xeon)."]}}